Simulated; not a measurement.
{"formula": "Cr3SeI4Cl3", "space_group": "P3m1", "property": "magnetic ground state among collinear orders", "method": {"name": "r²SCAN+U+rVV10 (U = 1 eV on Cr)", "program": "dft", "known_error": "On oxides and halides with a U in our tests, it told rightly whether a magnet has a net moment or is an antiferromagnet in 158 of 184, missed measured ordered moments by 0.3 μB on average, and gave an order to 10 of 11 that really have none. Its competing phases and elements may have used any of our builds. Put on one zero, their energies agreed within 0.13 meV per atom in nine of ten, but about one magnetic run in fifty ended in another state."}, "notes": ["The moments are spins alone, and a site's is that within a sphere whose radius is about 0.4 of its atom's shortest bond.", "A label such as I1 counts that element's sites, in the structure's order.", "The values with spin–orbit coupling rest on a further run, with no atom moved and the spins started along c. All the others leave it out.", "In our tests on five chlorides and bromides, the gap in r²SCAN with a U was up to 1.5 eV too narrow.", "With spin–orbit coupling a gap in r²SCAN+U+rVV10 is usually too narrow, so it needn't be nearer the real one than the gap without."], "caution": "Some of these results are doubtful; see the notes after them.", "values": {"magnetic_order": "ferromagnetic", "kind_of_order_is_decided_in_this_method": true, "net_moment_μB_per_formula_unit": 9.0, "magnetisation_T": 0.33, "site_moments_μB": {"Cr": 2.94, "Se": -0.23, "I1": -0.07, "I2": -0.11, "Cl": -0.03}, "with_spin_orbit": {"sizes_of_spin_moments_μB": {"Cr": 2.95, "Se": 0.23}, "net_spin_moment_μB_per_formula_unit": 9.03}, "without_it_on_the_same_k_points": {"sizes_of_spin_moments_μB": {"Cr": 2.94, "Se": 0.23}, "net_spin_moment_μB_per_formula_unit": 9.0}, "list_of_orders": [{"order": "parallel spins", "energy_meV_per_magnetic_atom": 0}, {"order": "spins opposed in none of the Cr–Cr pairs at 3.50 Å, none at 4.05 Å and all at 6.35 Å", "energy_meV_per_magnetic_atom": 2.1}, {"order": "spins opposed in none of the Cr–Cr pairs at 3.50 Å, 2/3 at 4.05 Å and all at 6.35 Å", "energy_meV_per_magnetic_atom": 11.2}, {"order": "spins opposed in none of the Cr–Cr pairs at 3.50 Å, 2/3 at 4.05 Å and none at 6.35 Å", "energy_meV_per_magnetic_atom": 11.3}]}, "structure": {"cell": {"a": 7.551, "c": 6.35}, "sites": [["Cr", "3d", 0.1547, 0.8453, 0], ["Se", "1a", 0, 0, 0.2299], ["I", "1b", "1/3", "2/3", 0.7484], ["I", "3d", 0.5012, 0.4988, 0.2384], ["Cl", "3d", 0.8506, 0.1494, 0.7917]], "relaxed_in": "r²SCAN+U+rVV10 (U = 1 eV on Cr)", "starting_structure": "a calculated one, made by putting other elements into a structure from the Materials Project or the Crystallography Open Database and relaxing it with the learned potential PET-OMat"}, "ground_state": {"method": "r²SCAN+U+rVV10", "program": "dft", "energy_above_hull_meV_per_atom": 41}, "notes_on_the_results": {"notes": ["By their coarse meshes of k-points, the list's energies can be several meV off.", "This is the lowest state found from 15 collinear starts. The list's distances and energies, per Cr, are from rougher runs with fewer k-points, on the structure relaxed from parallel spins. With the two compared states relaxed and with the full k-points, the best other state lies 2.2 meV per Cr higher. The list leaves out further states, from +23 up."]}}